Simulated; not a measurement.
{"formula": "Ba3GdRu2O9", "space_group": "P6_3/mmc", "property": "relaxed structure and formation energy", "method": {"name": "r²SCAN", "program": "dft", "known_error": "On oxides and halides in our tests, it missed measured formation enthalpies by 0.07 eV per atom and volumes by 1% on average. Its competing phases and elements may have used one too. Put on one zero, their energies agreed within 0.13 meV per atom in nine of ten, but about one magnetic run in fifty ended in another state."}, "notes": ["A learned potential took the relaxation's first steps, and DFT finished it. No distortion of lower symmetry was looked for, except any that an order of spins or orbitals brings, so the crystal may be unstable against one.", "The hull is built from a list of measured and predicted phases of these elements, in the same method. Most of those were relaxed by a learned potential and then loosely by DFT, which in a few left the potential's cell as it was.", "In our tests the cohesive energies of 22 transition metals missed by 0.4 eV per atom on average, and a compound carries its elements' errors in proportion.", "A label such as Ba1 counts that element's sites, in the structure's order.", "The formation energy is relative to bcc Ba, ferromagnetic hcp Gd, hcp Ru and O₂ molecules.", "Our list of phases has no other structure of this formula, so none was compared.", "Its gap is called direct or indirect in the zone of the magnetic cell, which is twice as large as the crystal's primitive cell and folds its bands.", "The calculation leaves out spin–orbit coupling, which is strong on Ru, and can change or remove the moments, and with them the order and any gap.", "r²SCAN can choose the wrong magnetic order, or give one to a crystal that really has none."], "caution": "Some of these results are doubtful; see the notes after them.", "structure": {"cell": {"a": 5.931, "c": 14.608}, "sites": [["Ba", "2b", 0, 0, 0.25], ["Ba", "4f", "1/3", "2/3", 0.1007], ["Gd", "2a", 0, 0, 0], ["Ru", "4f", "1/3", "2/3", 0.6626], ["O", "6h", 0.5111, 0.0222, 0.25], ["O", "12k", 0.1764, 0.3528, 0.5904]], "relaxed_in": "r²SCAN", "before_relaxation": {"source": "a measured one from the Crystallography Open Database", "space_group": "P6_3/mmc", "cell": {"a": 5.91, "c": 14.61}, "sites": [["Ba", "2b", 0, 0, 0.25], ["Ba", "4f", "1/3", "2/3", 0.096], ["Gd", "2a", 0, 0, 0], ["Ru", "4f", "1/3", "2/3", 0.6635], ["O", "6h", 0.5109, 0.0218, 0.25], ["O", "12k", 0.1772, 0.3544, 0.5895]]}}, "values": {"formation_energy_eV_per_atom": -2.488, "energy_above_hull_meV_per_atom": 0, "cohesive_energy_eV_per_atom": 5.71, "band_gap_eV": 0.54, "gap_is_direct": false, "least_direct_gap_eV": 0.59, "density_g_per_cm3": 6.83, "volume_Å3_per_atom": 14.83, "magnetic_order": "antiferromagnetic", "kind_of_order_is_decided_in_this_method": true, "net_moment_μB_per_formula_unit": 0.0, "dimensions_of_bonding": 3, "is_polar": false, "nearest_neighbours_Å": {"Ru–O": 1.93, "Gd–O": 2.24, "Ba–O": 2.84}, "neighbours": {"Ba1": "12 O (6 at 2.95 and 6 at 2.97 Å) [BaO₁₂ anticuboctahedron]", "Ba2": "12 O (3 at 2.84, 6 at 2.97 and 3 at 3.22 Å) [BaO₁₂ cuboctahedron]", "Gd": "6 O at 2.24 Å [GdO₆ octahedron]", "Ru": "6 O (3 at 1.93 and 3 at 2.05 Å) and 1 Ru at 2.55 Å [RuO₆ octahedron, angles 85 to 93°]", "O1": "2 Ru at 2.05 Å (77° apart) and 4 Ba (2 at 2.84 and 2 at 2.97 Å)", "O2": "1 Ru at 1.93 Å, 1 Gd at 2.24 Å and 4 Ba (1 at 2.95, 2 at 2.97 and 1 at 3.22 Å)"}, "shortest_distances_of_other_pairs_Å": {"Ba–Ru": 3.54, "Ba–Gd": 3.65}, "lowest_mixture_of_other_formulas": [{"formula": "Ba2GdRuO6", "space_group": "C2/m", "share_of_atoms": 0.667, "formation_energy_eV_per_atom": -2.706, "structure_is_from": "the Materials Project"}, {"formula": "BaRuO3", "space_group": "P6_3/mmc", "share_of_atoms": 0.333, "formation_energy_eV_per_atom": -2.047, "structure_is_from": "the Materials Project"}], "energy_above_that_mixture_meV_per_atom": -2}, "measured": ["Measured at an unlisted temperature: a = 5.910 Å and c = 14.610 Å (Doi and Hinatsu, Journal of Materials Chemistry, 2002; COD 7204338). The relaxed volume is 0.7% larger. In the measured cell, the relaxed fractional coordinates put every atom within 0.07 Å of its measured place.", "The measured magnetic order is antiferromagnetic, at 2 K, by magnetometry and heat capacity, on a polycrystal (Chhillar et al., arXiv:2110.01417, 2021).", "The measured Néel temperature is about 14.8 K, by magnetometry and heat capacity, on a polycrystal (Chhillar et al., arXiv:2110.01417, 2021).", "A real order can be non-collinear, or repeat over a longer distance than any of the few arrangements that are calculated.", "Measured: volume 14.73 Å³/atom (diffraction)."], "notes_on_the_results": {"notes": ["Through its 12 O, Ba1 shares faces with 6 Ba, 2 Gd and 6 Ru, and corners with 12 Ba. Through its 12 O, Ba2 shares faces with 7 Ba, 3 Gd and 4 Ru, and corners with 9 Ba and 3 Ru. Through its 6 O, Gd shares faces with 8 Ba, and corners with 6 Ru. Through its 6 O, Ru shares faces with 7 Ba and 1 Ru, and corners with 3 Ba and 3 Gd.", "The relaxed crystal is itself among the listed phases, and the Materials Project or the COD lists a sample in its space group.", "Without a U, the gap in r²SCAN of a compound with moments on an open d shell can be several times too narrow."]}, "run_times": {"relaxation_and_ground_state": ["The learned potential PET-OMat, first guess at the structure, which DFT may not use (30 atoms): 12 s on 4 vCPUs (AMD EPYC).", "r²SCAN single point, 22 runs (spin-polarised): from 18 s (30 atoms, 50 k-points, light settings) to 6.5 min (60 atoms, 36 k-points, light settings) on 4 vCPUs, summing to 38 min.", "r²SCAN single point (30 atoms, 192 k-points, spin-polarised): 53 s on 16 vCPUs (AMD EPYC).", "r²SCAN single point (60 atoms, 72 k-points, spin-polarised): 5 s on one H100 GPU.", "r²SCAN relaxation (30 atoms, 50 k-points, spin-polarised, 7 steps): 5 s on one H100 GPU.", "r²SCAN single point with band energies (60 atoms, 72 k-points, bands at 66 k-points, spin-polarised): 4.5 min on 16 vCPUs (Intel Xeon).", "r²SCAN single point with band energies, 2 runs (60 atoms, 72 k-points, spin-polarised): 5 s (bands at 6 k-points) and 6 s (bands at 31 k-points) on one H100 GPU.", "Together these used 4.0 vCPU-hours and 21 s of an H100."]}}